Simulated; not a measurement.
{"formula": "AgI", "space_group": "P6_3mc", "property": "the gap in a hybrid whose share of exact exchange follows the crystal's screening", "method": {"name": "a dielectric-dependent hybrid, starting from the crystal as relaxed in r²SCAN+rVV10", "program": "dft", "run_in": "DD-r²SCANH with spin–orbit coupling", "in_general": "DD-r²SCANH is r²SCAN with a share 1/ε∞ of exact exchange at every range. Elements beyond Ni bring spin–orbit coupling, except beside some lanthanides. Zero-point motion, narrowing wide gaps by up to 1 eV, is omitted. Allowing for both, over 39 solids (Riemelmoser et al., 2026, Nat. Commun. 17, 8323) its mean error was 0.1 eV for gaps under 4.5 eV and 0.4 above. HSE06 rivals it only below 2 eV. The DFT code gives the permittivity and the levels, and our own scripts find the band edges among them.", "caveats": ["This hybrid has no fitted number, but its authors chose r²SCAN as its base by agreement with measured band gaps, and this crystal may have been among those compared."]}, "structure": {"cell": {"a": 4.605, "c": 7.538}, "sites": [["Ag", "2b", "1/3", "2/3", 0], ["I", "2b", "1/3", "2/3", 0.3742]], "relaxed_in": "r²SCAN+rVV10", "starting_structure": "a measured one from the Crystallography Open Database"}, "values": {"band_gap_by_DD-r²SCANH_in_eV": 2.98, "excess_of_the_least_direct_gap_over_the_band_gap_by_DD-r²SCANH_in_eV": 0, "electronic_permittivity_by_r²SCAN": 4.67}, "notes_on_the_results": {"notes": ["The DFT code calculated the crystal as relaxed in r²SCAN+rVV10, with no atom moved, in the dielectric-dependent hybrid DD-r²SCANH, which here is r²SCAN with 21.4% exact exchange at every range.", "That share is the inverse of the electronic permittivity, which by perturbation theory in r²SCAN is 4.67, the mean of the principal values 4.64, 4.64 and 4.72.", "Band gap in DD-r²SCANH, with spin–orbit coupling: 2.98 eV, direct, at Γ. Without the coupling the band gap is 3.25 eV."]}, "run_times": {"this_calculation": ["r²SCAN DFPT permittivity and Born charges with their ground state (4 atoms, 144 k-points, 600-point k-mesh for the field's response in a reduced basis): 1.7 min on 4 vCPUs (AMD EPYC).", "r²SCAN-based global hybrid single point with band energies (4 atoms, 75 k-points, bands at 1 k-point): 35 s on 16 vCPUs (AMD EPYC).", "r²SCAN+SOC single point with band energies (4 atoms, 75 k-points, with a search for the band edges over many further k-points): 17 s on 16 vCPUs (Intel Xeon).", "r²SCAN-based global hybrid+SOC single point (4 atoms, 75 k-points): 35 s on 16 vCPUs (AMD EPYC).", "Together these used 30 vCPU-minutes."]}}